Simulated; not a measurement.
{"material": "ScPt₃ on SiGe(001)", "family": "metallic compounds on silicon and germanium", "design": {"semiconductor": "SiGe", "face": "(001)", "contact": "ScPt3"}, "name": "ScPt₃ on SiGe(001)", "semiconductor": "SiGe", "semiconductor_face": "(001)", "contact": "ScPt3", "contact_structure": "relaxed from COD 1523300", "contact_space_group": "Pm-3m", "spin": "none, so any magnetic order is left out", "terminating_element": null, "segregated_element": null, "method": "Periodic cells of alternating semiconductor and contact, each with two interfaces and its own orientation of the contact, which takes the strain. The learned potential PET-MAD chose each cell's endings and arrangement. Our DFT code then relaxed all but the semiconductor's middle in r²SCAN (PAW, 480 eV). A barrier joins r²SCAN's Fermi level to the bulk's HSE06 band edges through the electrostatic potential in that middle, with spin–orbit coupling in the valence edge. It and the interface energy are means of the cell's two interfaces. The interface energy is against the bulk semiconductor and the strained contact, whose strain energy is the learned potential's, at the chemical potentials given, which are in the middle of any range that is left free, and against the pure element for any added atoms. That with no reservoir has each cell at the potentials that favour it least, of those that the two crystals allow. A relaxation has settled once its forces are under 0.12 eV/Å and the next step promises under 0.03 eV, or once they are under 0.35 eV/Å and two steps have gained under 0.03 eV.", "check_against_measurements": {"summary": "This method failed its comparison with measurements on such contacts. Against published barriers of 12 compound contacts on Si and Ge, half of them sputtered nitrides and most with one reading, it was 0.30 eV off (root mean square). The difference between two contacts was 0.36 eV off, which is worse than the 0.26 eV of predicting none, and had the right sign in only 7 of 18 pairs that differ by 0.2 eV or more. Three of the nitrides, including the worst miss, had an amorphous layer at the interface, which the calculation lacks, but it fails without them too. SiGe and interface energies are unchecked. So these values are this method's, and aren't known to be a real contact's.", "properties": {}}, "notes": ["every interface is clean and at 0 K; the search lets the outer 3 to 4 Å of each crystal mix, which for a reactive metal can take up most or all of the contact, as that may be only 11 Å thick", "the search is short and can miss the lowest arrangement, and the barriers have no image lowering or band bending", "the k-mesh is shifted to leave out the zone's centre, so states at a band's very edge aren't sampled; a negative barrier means that the Fermi level lies in the band, and its size is rough", "VASP supplied the band edges' small steps from the k-mesh to the true extrema, and the spin–orbit shift", "SiGe is an ordered crystal, which stands for the alloy with equal parts"], "caution": "Some of these results are doubtful; see the notes after them.", "electron_barrier_eV": 0.65, "hole_barrier_eV": 0.38, "hse06_band_gap_eV": 1.03, "interface_energy_J_per_m2": -0.01, "interface_energy_with_no_reservoir_J_per_m2": 0.49, "values_are": "means over the cells", "cells_without_a_result": 0, "barrier_standard_error_eV": 0.1, "barrier_standard_error_is": "from the 0.14 eV by which such a contact's cells usually scatter", "chemical_potentials_against_the_elements_eV": {"Si": 0.01, "Ge": 0.01, "Sc": -2.27, "Pt": -0.75}, "cells": [{"contact_face": "(100)", "contact_strains_percent": [-1.4, -1.4], "area_angstrom2": 61.5, "formula": "Ge32Pt43Sc12Si37", "electron_barrier_eV": 0.65, "hole_barrier_eV": 0.39, "interface_energy_J_per_m2": -0.1, "k_mesh": [4, 4, 1], "largest_force_eV_per_angstrom": 0.096, "relaxation_settled": true, "thickest_mixed_layer_angstrom": 0.4, "contact_atoms": 55, "contact_atoms_over_3.6_angstrom_from_the_semiconductors": 30, "structure_from_the_learned_potential": {"lattice_angstrom": [[7.841, 0.0, 0.0], [0.0, 7.841, 0.0], [-0.005, -3.931, 37.49]], "species": ["Sc", "Sc", "Sc", "Sc", "Pt", "Pt", "Pt", "Pt", "Si", "Pt", "Pt", "Pt", "Pt", "Pt", "Pt", "Pt", "Si", "Si", "Si", "Si", "Ge", "Ge", "Ge", "Ge", "Si", "Si", "Si", "Si", "Ge", "Ge", "Ge", "Ge", "Si", "Si", "Si", "Si", "Ge", "Ge", "Ge", "Ge", "Si", "Si", "Si", "Si", "Ge", "Ge", "Ge", "Ge", "Si", "Si", "Si", "Si", "Ge", "Ge", "Ge", "Ge", "Si", "Si", "Si", "Si", "Ge", "Ge", "Ge", "Ge", "Si", "Si", "Si", "Si", "Ge", "Ge", "Ge", "Ge", "Si", "Si", "Si", "Si", "Ge", "Ge", "Ge", "Ge", "Si", "Si", "Si", "Si", "Pt", "Pt", "Pt", "Pt", "Pt", "Pt", "Pt", "Pt", "Pt", "Pt", "Pt", "Pt", "Sc", "Sc", "Sc", "Sc", "Pt", "Pt", "Pt", "Pt", "Pt", "Pt", "Pt", "Pt", "Sc", "Sc", "Sc", "Sc", "Pt", "Pt", "Pt", "Pt", "Pt", "Pt", "Pt", "Pt", "Pt", "Pt", "Pt", "Pt"], "cartesian_positions_angstrom": [[2.089, 1.966, -15.536], [5.752, 1.965, -15.538], [1.91, 5.885, -15.346], [5.934, 5.886, -15.346], [7.84, 3.803, -15.424], [7.841, 0.132, -15.424], [3.92, 7.78, -15.404], [3.921, 3.995, -15.402], [7.841, 1.967, -13.67], [3.92, 1.964, -13.406], [7.841, 5.884, -13.28], [1.883, 0.134, -13.286], [1.881, 3.791, -13.284], [5.958, 0.137, -13.285], [5.957, 3.79, -13.285], [3.921, 5.886, -13.268], [3.919, 3.879, -11.922], [3.92, 0.053, -11.921], [7.841, 0.034, -11.821], [7.839, 3.9, -11.82], [3.921, 5.886, -10.481], [7.84, 5.887, -10.406], [3.922, 1.967, -10.39], [7.844, 1.966, -10.359], [1.975, 5.886, -9.074], [5.866, 5.886, -9.074], [5.881, 1.966, -9.013], [1.965, 1.966, -9.011], [5.874, 7.831, -7.641], [1.97, 3.94, -7.64], [5.874, 3.939, -7.641], [1.97, 7.831, -7.641], [3.921, 3.926, -6.242], [3.921, -0.004, -6.242], [0.001, 3.928, -6.252], [0.001, -0.005, -6.252], [3.921, 5.881, -4.852], [3.921, 1.96, -4.852], [0.0, 5.881, -4.852], [0.0, 1.96, -4.852], [5.881, 1.96, -3.465], [5.881, 5.881, -3.465], [1.96, 1.96, -3.465], [1.96, 5.881, -3.465], [5.881, 3.921, -2.079], [5.881, 0.0, -2.079], [1.96, 3.921, -2.079], [1.96, 0.0, -2.079], [0.0, 0.0, -0.693], [0.0, 3.921, -0.693], [3.921, 0.0, -0.693], [3.921, 3.921, -0.693], [0.0, 1.96, 0.693], [0.0, 5.881, 0.693], [3.921, 1.96, 0.693], [3.921, 5.881, 0.693], [1.96, 5.881, 2.079], [1.96, 1.96, 2.079], [5.881, 5.881, 2.079], [5.881, 1.96, 2.079], [1.96, 0.0, 3.465], [1.96, 3.921, 3.465], [5.881, 0.0, 3.465], [5.881, 3.921, 3.465], [3.921, 3.921, 4.852], [3.921, 0.0, 4.852], [7.841, 3.921, 4.852], [7.841, 0.0, 4.852], [3.921, 5.88, 6.245], [3.921, 1.959, 6.245], [7.842, 5.88, 6.245], [7.842, 1.959, 6.245], [1.96, 1.956, 7.644], [5.881, 5.876, 7.644], [5.881, 1.956, 7.644], [1.96, 5.877, 7.645], [5.88, 3.914, 9.009], [1.96, 7.835, 9.009], [5.88, 7.835, 9.009], [1.96, 3.914, 9.009], [3.917, 3.916, 10.467], [7.837, 7.837, 10.467], [7.837, 3.916, 10.467], [3.917, 7.837, 10.467], [3.915, 1.955, 11.846], [7.836, 5.876, 11.845], [3.915, 5.876, 11.845], [7.836, 1.955, 11.847], [1.956, 7.836, 11.888], [1.956, 3.916, 11.888], [5.876, 3.916, 11.888], [5.876, 7.836, 11.888], [7.835, 7.839, 13.981], [7.835, 3.918, 13.981], [3.915, 3.918, 13.981], [3.915, 7.839, 13.981], [1.957, 5.875, 13.937], [5.876, 5.875, 13.937], [5.877, 1.955, 13.939], [1.956, 1.955, 13.938], [1.955, 3.916, 15.981], [1.955, -0.004, 15.981], [5.877, 3.916, 15.982], [5.877, -0.004, 15.981], [3.916, 1.956, 15.99], [3.916, 5.877, 15.99], [7.836, 1.956, 15.993], [7.836, 5.877, 15.986], [1.959, 1.954, 18.006], [1.946, 5.875, 17.999], [5.873, 1.954, 18.006], [5.886, 5.875, 17.999], [3.916, 3.911, 18.009], [3.916, 0.002, 18.008], [7.836, 3.908, 18.015], [7.836, 0.005, 18.015], [1.956, 3.893, 20.042], [1.957, 0.017, 20.042], [5.877, 3.893, 20.042], [5.876, 0.017, 20.042], [3.917, 1.956, 20.06], [3.915, 5.876, 19.995], [7.837, 1.956, 20.1], [7.836, 5.877, 20.002]]}, "structure_relaxed_in_r2scan": {"lattice_angstrom": [[7.841, 0.0, 0.0], [0.0, 7.841, 0.0], [-0.003, -3.928, 37.441]], "species": ["Sc", "Sc", "Sc", "Sc", "Pt", "Pt", "Pt", "Pt", "Si", "Pt", "Pt", "Pt", "Pt", "Pt", "Pt", "Pt", "Si", "Si", "Si", "Si", "Ge", "Ge", "Ge", "Ge", "Si", "Si", "Si", "Si", "Ge", "Ge", "Ge", "Ge", "Si", "Si", "Si", "Si", "Ge", "Ge", "Ge", "Ge", "Si", "Si", "Si", "Si", "Ge", "Ge", "Ge", "Ge", "Si", "Si", "Si", "Si", "Ge", "Ge", "Ge", "Ge", "Si", "Si", "Si", "Si", "Ge", "Ge", "Ge", "Ge", "Si", "Si", "Si", "Si", "Ge", "Ge", "Ge", "Ge", "Si", "Si", "Si", "Si", "Ge", "Ge", "Ge", "Ge", "Si", "Si", "Si", "Si", "Pt", "Pt", "Pt", "Pt", "Pt", "Pt", "Pt", "Pt", "Pt", "Pt", "Pt", "Pt", "Sc", "Sc", "Sc", "Sc", "Pt", "Pt", "Pt", "Pt", "Pt", "Pt", "Pt", "Pt", "Sc", "Sc", "Sc", "Sc", "Pt", "Pt", "Pt", "Pt", "Pt", "Pt", "Pt", "Pt", "Pt", "Pt", "Pt", "Pt"], "cartesian_positions_angstrom": [[2.083, 1.964, -15.53], [5.755, 1.964, -15.53], [1.924, 5.884, -15.347], [5.914, 5.884, -15.347], [7.84, 3.81, -15.414], [7.84, 0.117, -15.414], [3.919, 7.798, -15.373], [3.919, 3.97, -15.374], [7.84, 1.964, -13.685], [3.919, 1.963, -13.39], [7.84, 5.884, -13.314], [1.871, 0.144, -13.294], [1.872, 3.783, -13.294], [5.967, 0.144, -13.294], [5.967, 3.783, -13.294], [3.92, 5.884, -13.3], [3.92, 3.883, -11.907], [3.919, 0.044, -11.907], [7.84, 0.041, -11.818], [7.84, 3.885, -11.818], [3.92, 5.884, -10.484], [7.84, 5.884, -10.42], [3.92, 1.964, -10.403], [7.84, 1.963, -10.345], [1.978, 5.882, -9.064], [5.862, 5.882, -9.064], [5.875, 1.962, -9.009], [1.964, 1.962, -9.008], [5.87, 7.831, -7.646], [1.97, 3.934, -7.646], [5.87, 3.933, -7.646], [1.97, 7.831, -7.645], [3.92, 3.926, -6.242], [3.92, -0.005, -6.242], [-0.0, 3.927, -6.254], [-0.0, -0.006, -6.253], [3.921, 5.881, -4.852], [3.921, 1.96, -4.852], [0.0, 5.881, -4.852], [0.0, 1.96, -4.852], [5.881, 1.96, -3.465], [5.881, 5.881, -3.465], [1.96, 1.96, -3.465], [1.96, 5.881, -3.465], [5.881, 3.921, -2.079], [5.881, 0.0, -2.079], [1.96, 3.921, -2.079], [1.96, 0.0, -2.079], [0.0, 0.0, -0.693], [0.0, 3.921, -0.693], [3.921, 0.0, -0.693], [3.921, 3.921, -0.693], [0.0, 1.96, 0.693], [0.0, 5.881, 0.693], [3.921, 1.96, 0.693], [3.921, 5.881, 0.693], [1.96, 5.881, 2.079], [1.96, 1.96, 2.079], [5.881, 5.881, 2.079], [5.881, 1.96, 2.079], [1.96, 0.0, 3.465], [1.96, 3.921, 3.465], [5.881, 0.0, 3.465], [5.881, 3.921, 3.465], [3.921, 3.921, 4.852], [3.921, 0.0, 4.852], [7.841, 3.921, 4.852], [7.841, 0.0, 4.852], [3.919, 5.881, 6.258], [3.919, 1.96, 6.257], [7.84, 5.881, 6.257], [7.84, 1.96, 6.258], [1.959, 1.958, 7.652], [5.879, 5.879, 7.652], [5.879, 1.958, 7.652], [1.958, 5.879, 7.652], [5.878, 3.919, 9.023], [1.958, 7.839, 9.023], [5.878, 7.839, 9.023], [1.958, 3.919, 9.023], [3.918, 3.918, 10.464], [7.838, 7.838, 10.463], [7.838, 3.917, 10.463], [3.918, 7.838, 10.464], [3.917, 1.957, 11.857], [7.837, 5.878, 11.857], [3.917, 5.877, 11.858], [7.837, 1.957, 11.858], [1.956, 7.838, 11.849], [1.956, 3.917, 11.849], [5.878, 3.917, 11.849], [5.878, 7.838, 11.849], [7.837, 7.838, 13.958], [7.837, 3.917, 13.959], [3.916, 3.914, 13.959], [3.916, 7.841, 13.959], [1.957, 5.878, 13.907], [5.875, 5.878, 13.907], [5.877, 1.957, 13.906], [1.955, 1.957, 13.906], [1.955, 3.915, 15.957], [1.955, -0.002, 15.957], [5.877, 3.915, 15.957], [5.877, -0.002, 15.957], [3.916, 1.957, 15.982], [3.916, 5.877, 15.98], [7.836, 1.957, 15.985], [7.836, 5.877, 15.974], [1.958, 1.956, 17.98], [1.949, 5.877, 17.967], [5.874, 1.957, 17.98], [5.883, 5.877, 17.967], [3.916, 3.904, 17.988], [3.916, 0.008, 17.988], [7.836, 3.91, 17.995], [7.836, 0.002, 17.996], [1.956, 3.897, 20.011], [1.956, 0.016, 20.011], [5.875, 3.897, 20.011], [5.875, 0.016, 20.011], [3.916, 1.956, 20.049], [3.916, 5.877, 19.966], [7.836, 1.957, 20.054], [7.836, 5.877, 19.987]]}}, {"contact_face": "(100)", "contact_strains_percent": [-1.4, -1.4], "area_angstrom2": 76.9, "formula": "Ge40Pt52Sc16Si46", "electron_barrier_eV": 0.66, "hole_barrier_eV": 0.37, "interface_energy_J_per_m2": 0.08, "rough_electron_barriers_at_the_semiconductors_upper_and_lower_faces_from_the_field_in_its_middle_eV": [0.83, 0.49], "depth_of_the_deepest_atom_whose_bonding_differs_from_the_bulks_angstrom": 4.1, "k_mesh": [4, 4, 1], "largest_force_eV_per_angstrom": 0.098, "relaxation_settled": true, "thickest_mixed_layer_angstrom": 2.7, "contact_atoms": 68, "contact_atoms_over_3.6_angstrom_from_the_semiconductors": 30, "structure_from_the_learned_potential": {"lattice_angstrom": [[3.921, 7.841, 0.0], [-7.841, 3.921, 0.0], [-1.754, -0.555, 37.201]], "species": ["Sc", "Sc", "Sc", "Pt", "Pt", "Pt", "Sc", "Sc", "Pt", "Pt", "Pt", "Pt", "Si", "Si", "Si", "Si", "Si", "Pt", "Pt", "Pt", "Pt", "Si", "Pt", "Ge", "Pt", "Sc", "Pt", "Ge", "Ge", "Ge", "Ge", "Si", "Si", "Si", "Si", "Si", "Ge", "Ge", "Ge", "Ge", "Ge", "Si", "Si", "Si", "Si", "Si", "Ge", "Ge", "Ge", "Ge", "Ge", "Si", "Si", "Si", "Si", "Si", "Ge", "Ge", "Ge", "Ge", "Ge", "Si", "Si", "Si", "Si", "Si", "Ge", "Ge", "Ge", "Ge", "Ge", "Si", "Si", "Si", "Si", "Si", "Ge", "Ge", "Ge", "Ge", "Ge", "Si", "Si", "Si", "Si", "Si", "Ge", "Ge", "Ge", "Ge", "Ge", "Si", "Si", "Si", "Si", "Si", "Ge", "Ge", "Ge", "Ge", "Ge", "Pt", "Pt", "Pt", "Pt", "Pt", "Pt", "Si", "Si", "Si", "Si", "Pt", "Pt", "Si", "Pt", "Pt", "Sc", "Pt", "Sc", "Pt", "Pt", "Sc", "Sc", "Sc", "Pt", "Pt", "Pt", "Pt", "Pt", "Pt", "Pt", "Pt", "Pt", "Pt", "Sc", "Sc", "Sc", "Sc", "Sc", "Pt", "Pt", "Pt", "Pt", "Pt", "Pt", "Pt", "Pt", "Pt", "Pt", "Pt", "Pt", "Pt", "Pt", "Pt"], "cartesian_positions_angstrom": [[2.979, 7.084, -15.531], [-2.604, 7.924, -15.534], [-3.329, 2.447, -15.521], [-0.627, 2.039, -15.623], [-5.381, 8.311, -15.568], [-2.131, 10.693, -15.588], [-5.808, 5.581, -15.387], [-0.247, 4.789, -15.344], [0.092, 7.61, -15.435], [-2.978, 5.157, -15.384], [-4.156, 6.904, -13.456], [1.876, 8.457, -13.432], [2.117, 5.131, -13.409], [-5.33, 3.432, -13.432], [-0.508, 2.422, -13.363], [-0.69, 8.686, -13.307], [-2.257, 5.579, -13.113], [-3.081, 9.456, -13.106], [-0.01, 6.393, -12.882], [-2.942, 3.313, -12.837], [-6.24, 5.33, -12.442], [3.845, 7.614, -12.381], [0.58, 3.914, -11.818], [-4.735, 7.711, -11.22], [-0.938, 8.441, -10.937], [1.623, 8.057, -10.761], [-3.961, 5.386, -10.706], [-3.727, 2.847, -10.474], [-3.981, 9.954, -10.409], [-0.156, 5.846, -10.378], [0.189, 2.013, -10.288], [-2.21, 5.818, -9.172], [-1.954, 9.745, -9.133], [-5.634, 5.739, -9.056], [1.862, 5.931, -8.963], [-1.874, 2.143, -8.955], [-2.029, 7.784, -7.716], [-5.835, 7.782, -7.676], [1.933, 7.923, -7.598], [-5.837, 3.845, -7.623], [-1.918, 4.047, -7.56], [-0.07, 7.845, -6.275], [-3.904, 3.903, -6.222], [-3.918, 7.852, -6.244], [0.018, 0.0, -6.255], [0.06, 3.927, -6.246], [-3.921, 1.96, -4.852], [-3.921, 5.881, -4.852], [-3.921, 9.802, -4.852], [0.0, 1.96, -4.852], [0.0, 5.881, -4.852], [1.96, 5.881, -3.465], [-1.96, 1.96, -3.465], [-1.96, 5.881, -3.465], [-1.96, 9.802, -3.465], [-5.881, 5.881, -3.465], [1.96, 7.841, -2.079], [-1.96, 3.921, -2.079], [-1.96, 7.841, -2.079], [-5.881, 3.921, -2.079], [1.96, 3.921, -2.079], [-3.921, 7.841, -0.693], [0.0, 0.0, -0.693], [0.0, 3.921, -0.693], [0.0, 7.841, -0.693], [-3.921, 3.921, -0.693], [-3.921, 9.802, 0.693], [0.0, 1.96, 0.693], [0.0, 5.881, 0.693], [-3.921, 1.96, 0.693], [-3.921, 5.881, 0.693], [-1.96, 5.881, 2.079], [-1.96, 9.802, 2.079], [-5.881, 5.881, 2.079], [1.96, 5.881, 2.079], [-1.96, 1.96, 2.079], [-1.96, 7.841, 3.465], [-5.881, 3.921, 3.465], [1.96, 3.921, 3.465], [1.96, 7.841, 3.465], [-1.96, 3.921, 3.465], [0.0, 3.921, 4.852], [0.0, 7.841, 4.852], [-3.921, 3.921, 4.852], [-3.921, 7.841, 4.852], [0.0, 0.0, 4.852], [-0.0, 5.862, 6.222], [-3.907, 1.962, 6.264], [-3.986, 5.884, 6.246], [-3.937, 9.755, 6.309], [0.032, 2.001, 6.198], [-2.004, 5.759, 7.551], [-1.886, 1.941, 7.591], [-5.928, 5.967, 7.69], [-1.92, 9.762, 7.712], [1.882, 5.936, 7.747], [-6.526, 3.978, 8.883], [-1.555, 7.601, 8.948], [2.682, 7.953, 8.974], [-1.943, 3.843, 8.99], [1.808, 3.998, 9.18], [0.604, 6.803, 9.948], [-1.408, 9.748, 10.345], [-3.251, 7.452, 10.763], [-0.367, 4.298, 10.75], [-2.924, 3.24, 11.147], [-6.169, 4.392, 11.27], [0.541, 8.724, 11.357], [-4.004, 5.298, 11.373], [-3.5, 9.901, 11.406], [-1.253, 6.428, 11.47], [2.292, 4.777, 11.504], [2.788, 7.811, 11.521], [1.038, 2.659, 11.57], [-2.504, 1.456, 13.528], [-4.636, 4.659, 13.604], [-1.266, 9.773, 13.424], [0.774, 3.729, 13.648], [-1.899, 4.221, 13.544], [-1.545, 6.973, 13.68], [-4.001, 10.072, 13.674], [1.108, 6.527, 13.554], [-4.29, 7.346, 13.614], [0.323, 1.014, 13.729], [2.302, 4.977, 15.649], [-0.04, 8.148, 15.64], [-6.29, 3.405, 15.586], [-0.844, 2.632, 15.589], [-3.145, 5.764, 15.625], [-0.411, 5.37, 15.638], [-2.776, 8.53, 15.603], [2.66, 7.732, 15.63], [-3.564, 3.029, 15.566], [-5.896, 6.151, 15.641], [1.122, 6.56, 17.667], [-1.203, 9.707, 17.663], [0.356, 1.071, 17.63], [-2.001, 4.212, 17.651], [-4.338, 7.326, 17.66], [0.74, 3.804, 17.669], [-1.609, 6.943, 17.662], [-3.951, 10.086, 17.634], [-2.396, 1.488, 17.644], [-4.742, 4.594, 17.654], [2.329, 4.99, 19.667], [-0.045, 8.126, 19.678], [-6.306, 3.454, 19.687], [-0.829, 2.651, 19.668], [-3.168, 5.78, 19.756], [-0.453, 5.402, 19.741], [-2.764, 8.523, 19.653], [2.714, 7.738, 19.642], [-3.578, 3.078, 19.695], [-5.914, 6.155, 19.716]]}, "structure_relaxed_in_r2scan": {"lattice_angstrom": [[3.921, 7.841, 0.0], [-7.841, 3.921, 0.0], [-1.814, -0.542, 37.145]], "species": ["Sc", "Sc", "Sc", "Pt", "Pt", "Pt", "Sc", "Sc", "Pt", "Pt", "Pt", "Pt", "Si", "Si", "Si", "Si", "Si", "Pt", "Pt", "Pt", "Pt", "Si", "Pt", "Ge", "Pt", "Sc", "Pt", "Ge", "Ge", "Ge", "Ge", "Si", "Si", "Si", "Si", "Si", "Ge", "Ge", "Ge", "Ge", "Ge", "Si", "Si", "Si", "Si", "Si", "Ge", "Ge", "Ge", "Ge", "Ge", "Si", "Si", "Si", "Si", "Si", "Ge", "Ge", "Ge", "Ge", "Ge", "Si", "Si", "Si", "Si", "Si", "Ge", "Ge", "Ge", "Ge", "Ge", "Si", "Si", "Si", "Si", "Si", "Ge", "Ge", "Ge", "Ge", "Ge", "Si", "Si", "Si", "Si", "Si", "Ge", "Ge", "Ge", "Ge", "Ge", "Si", "Si", "Si", "Si", "Si", "Ge", "Ge", "Ge", "Ge", "Ge", "Pt", "Pt", "Pt", "Pt", "Pt", "Pt", "Si", "Si", "Si", "Si", "Pt", "Pt", "Si", "Pt", "Pt", "Sc", "Pt", "Sc", "Pt", "Pt", "Sc", "Sc", "Sc", "Pt", "Pt", "Pt", "Pt", "Pt", "Pt", "Pt", "Pt", "Pt", "Pt", "Sc", "Sc", "Sc", "Sc", "Sc", "Pt", "Pt", "Pt", "Pt", "Pt", "Pt", "Pt", "Pt", "Pt", "Pt", "Pt", "Pt", "Pt", "Pt", "Pt"], "cartesian_positions_angstrom": [[2.983, 7.064, -15.411], [-2.554, 7.934, -15.483], [-3.316, 2.45, -15.472], [-0.608, 2.03, -15.548], [-5.32, 8.278, -15.49], [-2.129, 10.685, -15.488], [-5.776, 5.574, -15.337], [-0.204, 4.791, -15.353], [0.139, 7.606, -15.363], [-2.947, 5.153, -15.306], [-4.067, 6.912, -13.406], [1.874, 8.522, -13.385], [2.042, 5.009, -13.345], [-5.33, 3.415, -13.35], [-0.537, 2.484, -13.317], [-0.689, 8.701, -13.263], [-2.167, 5.566, -13.056], [-3.135, 9.524, -13.087], [0.073, 6.436, -12.8], [-2.996, 3.363, -12.731], [-6.212, 5.366, -12.464], [3.838, 7.713, -12.331], [0.486, 3.907, -11.762], [-4.832, 7.659, -11.196], [-0.959, 8.426, -10.894], [1.642, 8.034, -10.67], [-3.937, 5.386, -10.702], [-3.734, 2.831, -10.414], [-3.999, 9.9, -10.435], [-0.166, 5.844, -10.328], [0.137, 1.945, -10.277], [-2.219, 5.836, -9.144], [-1.98, 9.755, -9.137], [-5.652, 5.732, -9.081], [1.872, 5.906, -8.945], [-1.875, 2.138, -8.883], [-2.029, 7.793, -7.705], [-5.838, 7.752, -7.67], [1.932, 7.901, -7.58], [-5.827, 3.849, -7.631], [-1.929, 4.07, -7.537], [-0.069, 7.841, -6.263], [-3.909, 3.902, -6.208], [-3.917, 7.854, -6.232], [0.028, 0.001, -6.25], [0.055, 3.925, -6.235], [-3.921, 1.96, -4.852], [-3.921, 5.881, -4.852], [-3.921, 9.802, -4.852], [0.0, 1.96, -4.852], [0.0, 5.881, -4.852], [1.96, 5.881, -3.465], [-1.96, 1.96, -3.465], [-1.96, 5.881, -3.465], [-1.96, 9.802, -3.465], [-5.881, 5.881, -3.465], [1.96, 7.841, -2.079], [-1.96, 3.921, -2.079], [-1.96, 7.841, -2.079], [-5.881, 3.921, -2.079], [1.96, 3.921, -2.079], [-3.921, 7.841, -0.693], [0.0, 0.0, -0.693], [0.0, 3.921, -0.693], [0.0, 7.841, -0.693], [-3.921, 3.921, -0.693], [-3.921, 9.802, 0.693], [0.0, 1.96, 0.693], [0.0, 5.881, 0.693], [-3.921, 1.96, 0.693], [-3.921, 5.881, 0.693], [-1.96, 5.881, 2.079], [-1.96, 9.802, 2.079], [-5.881, 5.881, 2.079], [1.96, 5.881, 2.079], [-1.96, 1.96, 2.079], [-1.96, 7.841, 3.465], [-5.881, 3.921, 3.465], [1.96, 3.921, 3.465], [1.96, 7.841, 3.465], [-1.96, 3.921, 3.465], [0.0, 3.921, 4.852], [0.0, 7.841, 4.852], [-3.921, 3.921, 4.852], [-3.921, 7.841, 4.852], [0.0, 0.0, 4.852], [0.006, 5.866, 6.227], [-3.9, 1.964, 6.26], [-3.984, 5.89, 6.25], [-3.926, 9.762, 6.27], [0.026, 1.997, 6.207], [-1.999, 5.768, 7.556], [-1.893, 1.91, 7.612], [-5.929, 5.975, 7.706], [-1.927, 9.773, 7.673], [1.926, 5.91, 7.693], [-6.548, 3.959, 8.869], [-1.64, 7.661, 8.933], [2.669, 7.876, 8.959], [-1.961, 3.83, 8.977], [1.758, 4.035, 9.185], [0.502, 6.933, 10.034], [-1.366, 9.725, 10.428], [-3.28, 7.486, 10.786], [-0.369, 4.34, 10.711], [-2.965, 3.361, 11.145], [-6.204, 4.4, 11.263], [0.648, 8.859, 11.378], [-4.096, 5.386, 11.393], [-3.498, 9.855, 11.417], [-1.324, 6.399, 11.475], [2.24, 4.787, 11.563], [2.764, 7.758, 11.552], [0.994, 2.681, 11.579], [-2.478, 1.474, 13.554], [-4.673, 4.662, 13.598], [-1.274, 9.744, 13.472], [0.729, 3.751, 13.657], [-1.933, 4.23, 13.591], [-1.611, 6.97, 13.663], [-4.018, 10.103, 13.667], [1.06, 6.553, 13.582], [-4.347, 7.356, 13.682], [0.315, 1.038, 13.756], [2.276, 5.002, 15.662], [-0.075, 8.16, 15.634], [-6.307, 3.415, 15.606], [-0.87, 2.645, 15.619], [-3.181, 5.772, 15.649], [-0.447, 5.385, 15.654], [-2.799, 8.544, 15.606], [2.641, 7.742, 15.65], [-3.597, 3.033, 15.586], [-5.927, 6.17, 15.661], [1.102, 6.58, 17.673], [-1.232, 9.713, 17.668], [0.326, 1.081, 17.661], [-2.029, 4.22, 17.673], [-4.367, 7.349, 17.671], [0.714, 3.821, 17.682], [-1.633, 6.947, 17.671], [-3.969, 10.104, 17.655], [-2.428, 1.496, 17.67], [-4.772, 4.605, 17.674], [2.3, 5.006, 19.676], [-0.077, 8.131, 19.693], [-6.344, 3.457, 19.722], [-0.851, 2.652, 19.689], [-3.189, 5.792, 19.752], [-0.46, 5.409, 19.759], [-2.793, 8.532, 19.666], [2.674, 7.74, 19.674], [-3.608, 3.09, 19.722], [-5.938, 6.163, 19.725]]}}], "notes_on_the_results": {"notes": ["in 1 of its 2 cells the two crystals have mixed, so the interface isn't abrupt: the barrier there is that of the mixed layer found, and not of the contact's own crystal and face, and the interface energy includes the heat of that reaction, as far as this thin cell and short search let it go", "the search could add or remove atoms at the chemical potentials given, as if from a reservoir, and the interface energy includes what that gained; had the two crystals been their only source, with pure elements left over, the same cells would give 0.49 J/m², or less if those elements reacted in turn"]}, "run_times": ["structure search with the learned potential PET-MAD, 2 runs (124 to 154 atoms): 587 to 788 s each on 16 vCPUs (AMD EPYC, Intel Xeon).", "r²SCAN relaxation in our DFT code, 2 runs (124 to 154 atoms): 121 to 361 s each on 16 vCPUs (AMD EPYC, Intel Xeon).", "r²SCAN single point in our DFT code (124 atoms): 849 s on 16 vCPUs (AMD EPYC).", "r²SCAN single point in our DFT code (154 atoms): 229 s on 16 vCPUs (AMD EPYC)."]}